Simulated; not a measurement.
{"fragment": "CoCp(CO)2", "formula": "CoC7H5O2", "covered_by": "Co(Cp)*, 2 in the cell, or 1.3 a nm²", "abbreviations": {"Cp": "cyclopentadienyl, C5H5"}, "face": "CoSi₂(111)", "about": "Part of a network of reactions for the thermal atomic layer deposition of CoSi2 on itself. The slab was cut from the crystal at rev-vdW-DF2's lattice (a = 5.349 Å), and is 10.7 Å thick, with its lowest 50% of atoms held and Si outermost. In rev-vdW-DF2 it had the lowest surface energy of 18 endings of 9 low-index faces that aren't polar, each in its smallest cell, at chemical potentials midway between those of the film's equilibria with its two neighbouring solids. In rev-vdW-DF2's tests of this slab with Cl, CO and an adatom, a finer k-mesh than the energies' moved an energy of adsorption by up to 0.02 eV (1.6%), a wider cell (where the site was the same) by 0.01 eV (1.2%), and more held layers by 0.09 eV (7.5%), where the percentages are of those energies' mean size.", "method": "Plane-wave PAW DFT in our DFT code. rev-vdW-DF2 made the structures and vibrations, from starts that learned potentials proposed, and r²SCAN+rVV10, optB88-vdW and RPBE are single points on those structures. optB88-vdW is close kin to rev-vdW-DF2, so their agreement shows little. RPBE has no dispersion, so it binds large fragments too weakly, to the slab and to each other. A star marks what is adsorbed. Energies are electronic, with no zero-point energy unless they say so. PET-MAD ran with D3 dispersion. The slab is Co48Si96, with its lowest 72 atoms held, in a cell of 1.49 nm² by 30 Å, with a dipole correction. Its k-mesh is 2×2 shifted for structures and 3×3 shifted for energies, which are extrapolated from a Gaussian smearing of 0.2 eV. Each energy had a search for lower electronic states. rev-vdW-DF2's also tested for a magnet, and the other methods have spin only where it found one. In a bond or a structure the slab's atoms are marked (s) and the layer's (l), and z is from the slab's highest atom under the layer alone. Atoms count as bonded within 1.22 times the sum of their covalent radii plus 0.1 Å, and hollows of different stacking aren't told apart. Wavenumbers are with the slab held still, so by the reduced mass the stretch of a bond to one of its atoms is too low, by up to about half where that atom is much the lighter. The layer is held still too, so the stretch of a heavy atom's bond to one of its light atoms can be several times too low. The layer's copies are spectators, and whatever the equation names is added to them. Every structure has that same count, which stay whole on the slab but are arranged anew, and its energy is taken against the layer alone, as its own search arranged it, which needn't be the lowest way. What is added can squeeze the spectators into the rest of a small cell, which can cost more than on a wide face at this coverage. Only a metal atom that is added, bare or in a complex, may bond to spectators, and not if one of its ligands is their like. Any other bond to one counts as another species, and so as another step. Whether such a layer would form, or last at a process's temperature, isn't tested here.", "the_layer_alone_in_rev-vdW-DF2": {"copies_by_their_bonds": {"Co to 3 Co and 4 Si": 2}}, "known_errors": ["Against 9 binding energies of H, O and small molecules on Ru, Rh and Ir, derived from measurements, the mean absolute error was 0.33 eV (29% of the mean size) in rev-vdW-DF2, 0.49 (43%) in r²SCAN+rVV10, 0.33 (29%) in optB88-vdW and 0.29 (25%) in RPBE. In rev-vdW-DF2, all of them were too strong. RPBE's error is mostly that of NH₃ and two alkanes, which it binds too weakly or not at all. In rev-vdW-DF2, 7 differences between them of over 0.2 eV (0.61 on average) were 25% off, and 100% had the right sign. So rev-vdW-DF2 missed our pass mark (0.2 eV and 25%, with differences under 50% off and 85% right in sign). Trends between faces are barely tested. No measured case had a halogen, a precursor or a large ligand, or was on Mo or a compound.", "In all 26 whole reactions that were checked against tabulated enthalpies (of metal halides, carbonyls and RuO₄), all four methods put the way from the gaseous precursor to the film too far uphill, by a mean 1.6 to 1.9 eV a molecule (47% to 57% of the mean size). Their spread doesn't show this error, and how it's shared among the steps is unknown.", "That check is of clean faces. Among spectators only two values were checked, water's binding among O on Ru and CO's barrier to burning among O on Rh (with 0.44 of a layer, against the measured 0.5), and the mean absolute error was 0.18 eV (20% of the mean size) in rev-vdW-DF2, 0.33 (37%) in r²SCAN+rVV10, 0.18 (21%) in optB88-vdW and 0.27 (30%) in RPBE. These are too few for a pass.", "A lower arrangement may exist. A fragment that is no step's reactant has seldom had such a start.", "Of 161 random states and tops on covered faces, a search twice as long from another seed found one lower by over 0.1 eV for 29 (18%), by 1.12 eV at most, and only a higher one for 25. It found one for 1 of the 2 that had none.", "In 14 random cases with no spin in the narrower cells, VASP's r²SCAN+rVV10 gave the saddles' heights over their two ends within 0.008 eV of this program's on average (1.0% of their mean size), and 0.04 eV at worst."], "search": "The learned potential PET-MAD relaxed 56 starts, and then 32 changes to the lowest. The starts brought the free molecule down onto the layer or into a hole in it, or took its poses from the clean face, so a lower form may lie behind a barrier. Another learned potential relaxed the lowest again. DFT relaxed 5 of the proposed structures.", "reaction": "CoCp(CO)2(g) → CoCp(CO)2*", "its_energy_eV": {"covered": {"rev-vdW-DF2": -1.21, "r²SCAN+rVV10": -1.45, "optB88-vdW": -1.31, "RPBE": 0.56, "range": "2.01 eV, 177% of their mean size (0.24 eV without RPBE)", "signs": "differ, but only by RPBE's"}, "clean": {"rev-vdW-DF2": -1.32, "r²SCAN+rVV10": -1.62, "optB88-vdW": -1.33, "RPBE": 0.05}}, "rise_from_the_clean_face_eV": {"rev-vdW-DF2": 0.11, "r²SCAN+rVV10": 0.17, "optB88-vdW": 0.02, "RPBE": 0.51, "range": "0.49 eV, 242% of their mean size (0.15 eV without RPBE)", "signs": "too near zero to tell"}, "entrance": "PET-MAD pressed the molecule through the layer onto the slab and lifted it off in several ways, and DFT relaxed only the highest point of the lowest one or two, with the height of its centre held and springs that keep its bonds from stretching far, which can raise it. A point whose layer then moved by over 0.8 Å is passed over, so the easiest way in may be lower. It lay 4.8 Å from the slab, and at -0.27 eV against the free molecule in rev-vdW-DF2. So no clear barrier over the gas was seen, but the potential may hide one further in.", "in_rev-vdW-DF2": {"bonded": "Co to 1 Co and 1 Si; C to 1 Co", "bonded_on_the_clean_face": "Co to 1 Co and 1 Si; C to 1 Co", "bonds_to_the_slab_Å": {"Co1–Si(s)": [2.39], "Co1–Co(s)": [2.68], "C12–Co(s)": [1.81]}, "own_bonds_Å": {"Co1–C2": 2.13, "Co1–C4": 2.17, "C2–C4": 1.43, "Co1–C6": 2.13, "C4–C6": 1.41, "Co1–C8": 2.1, "C6–C8": 1.45, "Co1–C10": 2.12, "C2–C10": 1.43, "C8–C10": 1.42, "Co1–C12": 2.05, "C12–O13": 1.2, "Co1–C14": 1.72, "C14–O15": 1.16}, "bader_charge_e": -0.44, "bader_charges_e": {"Co1": 0.5, "C2": -0.13, "C4": -0.07, "C6": -0.1, "C8": -0.1, "C10": -0.1, "C12": 0.61, "O13": -1.15, "C14": 0.9, "O15": -1.14}, "work_function_eV": {"the_layer_alone": 3.83, "with_it": 3.65}, "wavenumbers_cm-1": "50 56 74 92 106 119 140 155 178 231 299 323 345 378 425 466 500 528 565 569 581 803 814 818 822 838 898 904 983 1011 1042 1047 1116 1244 1341 1342 1403 1425 1690 1951 3096 3125 3136 3143 3159", "to_the_nearest_spectators_Å": ["O13–H(l) 2.36", "O13–H(l) 2.68"], "structure_Å": "Co1 0.00 0.00 2.28; C2 -1.69 -1.20 2.78; H3 -2.51 -1.40 2.09; C4 -1.63 -0.12 3.70; H5 -2.38 0.66 3.81; C6 -0.39 -0.17 4.37; H7 -0.03 0.55 5.11; C8 0.32 -1.32 3.88; H9 1.32 -1.63 4.19; C10 -0.49 -1.97 2.91; H11 -0.23 -2.85 2.32; C12 -0.89 1.72 1.62; O13 -1.34 2.55 2.37; C14 1.57 0.68 2.47; O15 2.62 1.06 2.79; Co(s) -0.59 1.15 -0.07; Si(s) 0.59 -0.87 0.14; H(l) 0.84 3.11 3.08; H(l) -2.59 4.89 2.76"}, "doubts": ["Some of these results are doubtful; see the notes after them."], "notes_on_the_results": {"doubts": ["In rev-vdW-DF2 1 of 5 starts of CoCp(CO)2* didn't stay as they were. The lowest of those became CoCp(CO)* + CO*, 0.16 eV below the given state, which may be short-lived."]}, "run_times": ["a search for a fragment's layers with the learned potential PET-MAD (232 atoms): 5,628 s on 16 vCPUs (AMD EPYC).", "anneals by molecular dynamics, and relaxations with a learned potential, and not DFT (166 atoms): 141 s on one shared H100.", "relaxations with a learned potential, and not DFT, 2 runs (166 to 181 atoms): 2 to 3 s each on one shared H100.", "rev-vdW-DF2 relaxation of a slab in our DFT code, 10 runs (166 to 181 atoms): 373 to 1,672 s each on 16 vCPUs (AMD EPYC, Intel Xeon).", "rev-vdW-DF2 single point on a slab in our DFT code, with a search for lower electronic states, 6 runs (166 to 181 atoms): 77 to 1,140 s each on 16 vCPUs (AMD EPYC, Intel Xeon).", "a search for a fragment's poses with the learned potential PET-MAD (159 atoms): 2,742 s on 16 vCPUs (AMD EPYC).", "a search for a fragment's poses among spectators with the learned potential PET-MAD (181 atoms): 2,359 s on 16 vCPUs (AMD EPYC).", "r²SCAN+rVV10 single point on a slab in our DFT code, with a search for lower electronic states, 4 runs (166 to 181 atoms): 396 to 1,222 s each on 16 vCPUs (AMD EPYC, Intel Xeon).", "optB88-vdW single point on a slab in our DFT code, with a search for lower electronic states, 4 runs (166 to 181 atoms): 92 to 363 s each on 16 vCPUs (AMD EPYC, Intel Xeon).", "RPBE single point on a slab in our DFT code, with a search for lower electronic states, 4 runs (166 to 181 atoms): 83 to 166 s each on 16 vCPUs (AMD EPYC, Intel Xeon).", "rev-vdW-DF2 force constants of an adsorbate by finite differences in our DFT code, 3 runs (181 atoms): 1,075 to 2,119 s each on 16 vCPUs (Intel Xeon).", "rev-vdW-DF2 relaxation with a molecule's height held in our DFT code, with the learned potential PET-MAD choosing the steps, 2 runs (181 atoms): 683 to 706 s each on 16 vCPUs (AMD EPYC, Intel Xeon).", "a run of our DFT code that needed more memory (181 atoms): 319 s on 16 vCPUs (AMD EPYC).", "rev-vdW-DF2 single point on a slab in our DFT code, with a search for lower electronic states (181 atoms): 768 s on 32 vCPUs (Intel Xeon)."]}